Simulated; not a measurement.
{"formula": "SrPtRhO6", "space_group": "P312", "property": "a calculation that gave no result", "of": {"calculation": "a fit to the energies of spin orders", "settings": {"transition": "Néel"}}, "method": {"name": "a fit to the energies of spin orders, for the crystal as relaxed in r²SCAN", "program": "The DFT code for the ground state"}, "notes": ["The remaining notes are on the crystal's structure and ground state.", "The ground state's two gaps alone don't show whether spin–orbit coupling has inverted the bands.", "The magnetic orders were compared without spin–orbit coupling, which is strong on Rh, and can change which is lowest.", "r²SCAN can choose the wrong magnetic order, or give one to a crystal that really has none."], "caution": "The crystal's structure or ground state is in some doubt; see the notes after the results.", "structure": {"cell": {"a": 5.207, "c": 5.342}, "sites": [["Sr", "1a", 0, 0, 0], ["Pt", "1d", "1/3", "2/3", 0.5], ["Rh", "1f", "2/3", "1/3", 0.5], ["O", "6l", 0.3732, 0.004, 0.3004]], "relaxed_in": "r²SCAN", "starting_structure": "a calculated one from the Alexandria database"}, "ground_state": {"method": "r²SCAN", "program": "dft", "energy_above_hull_meV_per_atom": 47, "magnetic_order": "antiferromagnetic"}, "notes_on_the_results": {"notes": ["The calculation in r²SCAN gave no ordering temperature. The couplings were to be fitted to the energies of collinear orders. 14 runs were made, in cells of up to 18 atoms, of which 9 are left out, for moments that changed their sizes or directions. The k-meshes have 72 to 150 points. That leaves too few to fix the couplings, so there are no values. Spins that turn over or change size with their order don't follow a Heisenberg model.", "The remaining notes are on the crystal's structure and ground state.", "Without a U, the gap in r²SCAN of a compound with moments on an open d shell can be several times too narrow."]}, "run_times": {"this_calculation": ["r²SCAN single point, 6 runs (spin-polarised): from 12 s (9 atoms, 150 k-points) to 25 s (18 atoms, 75 k-points) on 4 vCPUs (AMD EPYC), summing to 1.8 min.", "r²SCAN single point, 8 runs (18 atoms, spin-polarised): from 9 s to 25 s (both of those: 90 k-points) on 16 vCPUs (AMD EPYC), summing to 2.2 min.", "Together these used 43 vCPU-minutes."]}}